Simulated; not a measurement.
{"formula": "Ca2NpO4", "space_group": "Pbam", "property": "effective masses", "method": {"name": "r²SCAN without spin–orbit coupling or phonons, as the bare bands' conductivity masses, averaged over each edge's carriers at 300 K", "program": "The DFT code and BoltzTraP2 26.3.1"}, "notes": ["A carrier's mass is the harmonic mean over directions.", "The distance to the next band is the least at one k-point, among the states within 0.1 eV of the edge.", "The moments are held in their order, which a real crystal may have lost at 300 K. Another order, even of nearly the same energy, can halve or double a heavy mass.", "Values are capped at 50 mₑ. A heavier mass is only rough, and the interpolation's noise can make it far too light.", "In reality an actinide's 5f bands are much changed by spin–orbit coupling and by correlation, which are left out, so the figures for any edge that is made of them are only a rough guide.", "The remaining notes are on the crystal's structure and ground state.", "A partly filled 5f shell has several states in r²SCAN, and a calculation can end in one that is up to 0.1 eV per atom above the lowest, with another gap and another ranking of the magnetic orders.", "The ground state's moments on neptunium are the spins alone, without the orbital moments that spin–orbit coupling brings. The real moments on neptunium, and their order, may be quite different, or they may vanish.", "r²SCAN puts the filled 5f levels of neptunium too high and the empty ones too low, so the real gap may be much wider than r²SCAN's, as it was by 1.5 to 2 eV in our tests of three dioxides.", "With spin–orbit coupling a gap in r²SCAN is usually too narrow, so it needn't be nearer the real one than the gap without.", "r²SCAN can choose the wrong magnetic order, or give one to a crystal that really has none."], "caution": "Some of these results are doubtful; see the notes after them.", "values": {"electron_mass_mₑ": 6.1, "electron_masses_by_direction_mₑ": {"along c": 3.0, "along a": 7.7, "along b": 28}, "electron_density_of_states_mass_mₑ": 8.9, "effective_density_of_conduction_states_at_300_K_per_cm3": 6.7e+20, "distance_to_the_next_conduction_band_of_its_spin_eV": 0.0, "hole_mass_mₑ": 21, "hole_masses_by_direction_mₑ": {"along a": 10, "along c": 24, "along b": "over 50"}, "hole_density_of_states_mass_mₑ": 18, "effective_density_of_valence_states_at_300_K_per_cm3": 2e+21, "distance_to_the_next_valence_band_of_its_spin_eV": 0.0}, "structure": {"cell": {"a": 5.818, "b": 9.945, "c": 3.497}, "sites": [["Ca", "4g", 0.0601, 0.3215, 0], ["Np", "2b", 0, 0, 0.5], ["O", "4g", 0.2414, 0.0407, 0], ["O", "4h", 0.1527, 0.7977, 0.5]], "relaxed_in": "r²SCAN", "starting_structure": "a calculated one from the Alexandria database"}, "ground_state": {"method": "r²SCAN", "program": "dft", "energy_above_hull_meV_per_atom": 28, "magnetic_order": "antiferromagnetic"}, "notes_on_the_results": {"notes": ["Holes: 10.2 mₑ along a, 24.0 along c and 240 along b, with a harmonic mean of 20.8. Their density-of-states mass, with all bands and valleys, is 18.5 mₑ. Two bands of one spin meet at the edge, to within 5 meV.", "The gap of these bands, 1.52 eV, is well under HSE06's, 3.55, so their edges may be other states than the real ones, or have other shapes.", "The magnetic cell is twice as large as the crystal's primitive cell. That folds the bands, so the next band can be the same one, brought from another wavevector."], "on_the_method": {"known_error": "We have no test on magnets or on bands as narrow as its electrons' and holes', whose masses depend strongly on the functional, and whose real carriers often hop as small polarons."}}, "run_times": {"this_property": ["r²SCAN single point with band energies, 6 runs (28 atoms, 96 k-points, spin-polarised): from 45 s (bands at 21 k-points) to 9.5 min (bands at 320 k-points) on 16 vCPUs, summing to 35 min.", "BoltzTraP2, band interpolation and Boltzmann transport (28 atoms, 26 bands, 179 irreducible k-points): 7 s on 4 vCPUs (AMD EPYC).", "Together these used 9.3 vCPU-hours."]}}